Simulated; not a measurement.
{"material": "amorphous Nb₀.₆Ge₀.₄O₂.₃ on Si", "family": "amorphous insulators on silicon, germanium and other cubic channels", "design": {"channel": "Si", "host": "Nb", "guest": "Ge", "share": 0.4, "nitrogen": 0}, "what": "one periodic stack of amorphous Nb₀.₆Ge₀.₄O₂.₃ and Si(001), with two interfaces", "formula": "Nb20Ge13O92Si88", "method": "A stack is periodic, with two abrupt interfaces on Si(001), and has no native oxide, interlayer, hydrogen or fixed charge. The insulator has just enough extra anions to take the electrons of the faces' cut bonds. The insulator was melted and quenched between the faces by the learned potential PET-MAD, with every mass set to 25 u, under restraints that keep the channel whole, its back bonds free of anions, the anions apart and the film unpolarised. Then r²SCAN relaxed it for up to about eight steps at one k-point, with the channel's inner planes held, and lined up the two sides by the potentials at their atoms. The insulator's edges are medians over 6 cells of the glass alone, which PET-MAD quenched and r²SCAN relaxed. They are from PBE0 with 1/ε∞ of exact exchange, in one snapshot of PET-MAD's zero-point and 300 K vibrations. The channel's edges are HSE06's at r²SCAN's lattice, with the valence edge raised as spin–orbit coupling raises r²SCAN's. The code is our DFT code, but for the channel's lattice and spin–orbit shift and the glass's ε∞, which are VASP's.", "check_against_measurements": {"summary": "This method failed its check, against internal photoemission from one group on 12 channels and photoemission from seven groups on silicon. Between channels, a change in the insulator's conduction edge over the channel's valence edge was 0.68 eV off (root mean square), where 0.5 was allowed and predicting no change gives 0.70. A change of insulator was 0.69 eV off for electrons, against 0.64, and 0.87 for holes, against 0.92. Without silica, both were about twice as far off as predicting no change. Against internal photoemission, the conduction edges of insulators other than silica lay 0.5 eV too low on silicon, on average, and 0.5 eV too high on germanium. Barriers for holes were 0.7 eV too high on average, and Al₂O₃'s and HfO₂'s on silicon 0.9 to 2.3 eV too high. Nine of the alloy channels weren't compared, SiGe among them. The channel's gap, which the barrier for electrons subtracts, is unchecked, as are the density, the permittivity and the bonds.", "properties": {}}, "caveats": ["The potential feels no long-range field, and it sets where the ions near the interface end up, and so the interface's dipole. Melting eight pairs again in r²SCAN moved their mean barriers by up to 0.7 eV, and the standard errors leave that out.", "A stack has a gap if r²SCAN gives it over 0.3 eV at its one k-point. The others are averaged in, and the mean is unsound if they are the majority.", "By our own rule, a cell is partly crystallised if its cations' strongest Bragg peak is over half a perfect crystal's. Glassy ones have 0.15 to 0.4 of it, and some lie between.", "The hybrid's gaps of these glasses can miss those of real films by about 2 eV either way. Silica's is 9.9 eV against a measured 8.9 (Afanas'ev and Stesmans, 2000)."], "this_stack": {"electron_barrier_ev": 0.706, "hole_barrier_ev": 4.365, "r2scan_gap_at_one_k_point_ev": 0.774}, "mean_of_all_stacks": {"electron_barrier_ev": 1.061, "hole_barrier_ev": 4.006, "percent_with_a_gap": 50.0}, "partly_crystallised": false, "strongest_bragg_peak_of_the_cations": 0.175, "mean_atom_of_the_channel_faces": {"bonds_to_insulator_anions": 2.0, "bonds_to_insulator_cations": 0.0, "bonds_along_the_face": 0.0, "share_with_under_four_bonds": 0.0}, "largest_force_left_ev_angstrom": 0.096, "quench_ps": 14.1, "structure_from_learned_potential": {"lattice_angstrom": [[10.88, 0.0, 0.0], [0.0, 10.88, 0.0], [0.0, 0.0, 33.3]], "sites_fractional": [["Si", 0.9711, 0.9812, 0.4071], ["Si", 0.2604, 0.2752, 0.4167], ["Si", 0.0177, 0.5317, 0.3977], ["Si", 0.2234, 0.7243, 0.4091], ["Si", 0.5287, 0.0179, 0.4045], ["Si", 0.7314, 0.2201, 0.4076], ["Si", 0.4722, 0.4804, 0.415], ["Si", 0.7713, 0.7732, 0.4056], ["Si", 0.1287, 0.3729, 0.3682], ["Si", 0.3715, 0.132, 0.3727], ["Si", 0.1251, 0.8773, 0.3698], ["Si", 0.3745, 0.6221, 0.3704], ["Si", 0.6212, 0.3764, 0.3726], ["Si", 0.8724, 0.1224, 0.3651], ["Si", 0.6294, 0.8761, 0.3644], ["Si", 0.8737, 0.6379, 0.3616], ["Si", 0.0013, 0.2505, 0.3272], ["Si", 0.2518, 0.0039, 0.3293], ["Si", 0.0061, 0.7587, 0.3247], ["Si", 0.252, 0.4997, 0.3271], ["Si", 0.4984, 0.2519, 0.3288], ["Si", 0.7506, 0.0002, 0.3241], ["Si", 0.4981, 0.7475, 0.3278], ["Si", 0.746, 0.4982, 0.328], ["Si", 0.125, 0.125, 0.2859], ["Si", 0.375, 0.375, 0.2859], ["Si", 0.125, 0.625, 0.2859], ["Si", 0.375, 0.875, 0.2859], ["Si", 0.625, 0.125, 0.2859], ["Si", 0.875, 0.375, 0.2859], ["Si", 0.625, 0.625, 0.2859], ["Si", 0.875, 0.875, 0.2859], ["Si", 0.0, 0.0, 0.245], ["Si", 0.25, 0.25, 0.245], ["Si", 0.0, 0.5, 0.245], ["Si", 0.25, 0.75, 0.245], ["Si", 0.5, 0.0, 0.245], ["Si", 0.75, 0.25, 0.245], ["Si", 0.5, 0.5, 0.245], ["Si", 0.75, 0.75, 0.245], ["Si", 0.125, 0.375, 0.2042], ["Si", 0.375, 0.125, 0.2042], ["Si", 0.125, 0.875, 0.2042], ["Si", 0.375, 0.625, 0.2042], ["Si", 0.625, 0.375, 0.2042], ["Si", 0.875, 0.125, 0.2042], ["Si", 0.625, 0.875, 0.2042], ["Si", 0.875, 0.625, 0.2042], ["Si", 0.0, 0.25, 0.1634], ["Si", 0.25, 0.0, 0.1634], ["Si", 0.0, 0.75, 0.1634], ["Si", 0.25, 0.5, 0.1634], ["Si", 0.5, 0.25, 0.1634], ["Si", 0.75, 0.0, 0.1634], ["Si", 0.5, 0.75, 0.1634], ["Si", 0.75, 0.5, 0.1634], ["Si", 0.125, 0.125, 0.1225], ["Si", 0.375, 0.375, 0.1225], ["Si", 0.125, 0.625, 0.1225], ["Si", 0.375, 0.875, 0.1225], ["Si", 0.625, 0.125, 0.1225], ["Si", 0.875, 0.375, 0.1225], ["Si", 0.625, 0.625, 0.1225], ["Si", 0.875, 0.875, 0.1225], ["Si", 0.9993, 0.9989, 0.082], ["Si", 0.2585, 0.2409, 0.0848], ["Si", 0.9976, 0.5019, 0.0815], ["Si", 0.2493, 0.7501, 0.0807], ["Si", 0.5026, 0.9977, 0.0793], ["Si", 0.7485, 0.2517, 0.0807], ["Si", 0.4983, 0.5008, 0.0827], ["Si", 0.7474, 0.7561, 0.0795], ["Si", 0.1327, 0.3672, 0.0488], ["Si", 0.3733, 0.1205, 0.0395], ["Si", 0.1181, 0.8697, 0.0402], ["Si", 0.381, 0.6291, 0.0411], ["Si", 0.6142, 0.372, 0.0408], ["Si", 0.8802, 0.1296, 0.0414], ["Si", 0.6243, 0.881, 0.034], ["Si", 0.8745, 0.6291, 0.0393], ["Si", 0.037, 0.2315, 0.0051], ["Si", 0.2247, 0.0123, 0.0013], ["Si", 0.9761, 0.7716, 0.9947], ["Si", 0.2697, 0.4736, 0.0096], ["Si", 0.4695, 0.268, 0.9975], ["Si", 0.7814, 0.995, 0.9968], ["Si", 0.5141, 0.7299, 0.9937], ["Si", 0.717, 0.5252, 0.0054], ["O", 0.244, 0.6793, 0.9161], ["O", 0.1183, 0.621, 0.4196], ["O", 0.4281, 0.989, 0.9035], ["O", 0.9496, 0.5725, 0.6523], ["O", 0.6835, 0.9673, 0.5138], ["Nb", 0.6297, 0.6403, 0.4908], ["O", 0.6942, 0.5325, 0.6577], ["O", 0.7922, 0.6162, 0.819], ["O", 0.8003, 0.2586, 0.4503], ["O", 0.2631, 0.0232, 0.4352], ["Nb", 0.9085, 0.9706, 0.6295], ["Nb", 0.3301, 0.9271, 0.4708], ["O", 0.7473, 0.6942, 0.6021], ["O", 0.7831, 0.9738, 0.6634], ["Nb", 0.7658, 0.2706, 0.6083], ["O", 0.513, 0.1494, 0.7954], ["O", 0.7827, 0.7214, 0.5162], ["Ge", 0.5462, 0.2936, 0.8171], ["Nb", 0.4976, 0.1447, 0.9003], ["O", 0.1863, 0.2376, 0.4582], ["O", 0.4159, 0.9911, 0.5194], ["O", 0.6216, 0.625, 0.9858], ["O", 0.8332, 0.2577, 0.9098], ["O", 0.9403, 0.4263, 0.829], ["O", 0.3684, 0.9682, 0.7559], ["O", 0.1258, 0.2205, 0.5427], ["O", 0.8893, 0.4459, 0.7277], ["Ge", 0.9816, 0.2716, 0.8263], ["O", 0.5866, 0.2645, 0.8663], ["Nb", 0.621, 0.5696, 0.6015], ["O", 0.1195, 0.9888, 0.7574], ["O", 0.8191, 0.7375, 0.705], ["O", 0.7266, 0.1416, 0.571], ["O", 0.5398, 0.7668, 0.6873], ["O", 0.6758, 0.5804, 0.7354], ["Nb", 0.8645, 0.3988, 0.4763], ["O", 0.3659, 0.3797, 0.4276], ["O", 0.3132, 0.8627, 0.6422], ["O", 0.3982, 0.3582, 0.8157], ["O", 0.1882, 0.7855, 0.807], ["O", 0.1777, 0.6588, 0.6311], ["O", 0.9293, 0.1261, 0.6175], ["Nb", 0.4809, 0.8346, 0.6368], ["O", 0.3677, 0.3763, 0.9891], ["O", 0.6593, 0.9568, 0.7303], ["Ge", 0.1838, 0.5367, 0.9253], ["Ge", 0.0423, 0.3473, 0.5576], ["O", 0.0037, 0.4027, 0.5087], ["O", 0.8128, 0.5215, 0.8957], ["O", 0.7383, 0.4834, 0.4955], ["O", 0.1739, 0.5308, 0.9773], ["O", 0.0094, 0.737, 0.948], ["Nb", 0.6493, 0.5759, 0.7921], ["O", 0.4843, 0.9354, 0.4425], ["O", 0.5, 0.591, 0.8206], ["O", 0.893, 0.3402, 0.5757], ["O", 0.1135, 0.4549, 0.5891], ["Nb", 0.9022, 0.2797, 0.7097], ["O", 0.2898, 0.4268, 0.9078], ["O", 0.523, 0.5433, 0.4567], ["O", 0.2741, 0.7688, 0.4532], ["O", 0.3563, 0.2148, 0.8797], ["Ge", 0.8012, 0.0383, 0.5397], ["O", 0.247, 0.5344, 0.8364], ["O", 0.1798, 0.9856, 0.5076], ["O", 0.0142, 0.0579, 0.446], ["Nb", 0.3409, 0.6758, 0.8217], ["O", 0.3678, 0.7238, 0.7672], ["Ge", 0.1769, 0.7929, 0.6592], ["Nb", 0.2387, 0.8487, 0.759], ["O", 0.9867, 0.6795, 0.5728], ["O", 0.2663, 0.2056, 0.7577], ["O", 0.4504, 0.7698, 0.952], ["O", 0.0535, 0.1881, 0.7028], ["O", 0.6609, 0.0514, 0.8822], ["O", 0.3821, 0.7874, 0.8612], ["O", 0.0435, 0.4794, 0.907], ["Nb", 0.6603, 0.7864, 0.7276], ["O", 0.5234, 0.7721, 0.5038], ["O", 0.6261, 0.7591, 0.7803], ["O", 0.4926, 0.1625, 0.7141], ["O", 0.6499, 0.3912, 0.5967], ["O", 0.2736, 0.9351, 0.9636], ["O", 0.5103, 0.2078, 0.9539], ["Nb", 0.2762, 0.3635, 0.8552], ["O", 0.6463, 0.3964, 0.7943], ["O", 0.8716, 0.8754, 0.4213], ["O", 0.5937, 0.5816, 0.5468], ["O", 0.9245, 0.4836, 0.4336], ["Ge", 0.4067, 0.1234, 0.757], ["O", 0.5424, 0.872, 0.5839], ["Nb", 0.8175, 0.0784, 0.8958], ["O", 0.993, 0.6954, 0.8634], ["Ge", 0.901, 0.5649, 0.8547], ["O", 0.8635, 0.3244, 0.6582], ["O", 0.7739, 0.0611, 0.9532], ["O", 0.7839, 0.4461, 0.9704], ["Ge", 0.0188, 0.811, 0.8998], ["O", 0.7062, 0.7029, 0.4427], ["O", 0.8589, 0.9084, 0.5733], ["Ge", 0.1188, 0.145, 0.7495], ["Nb", 0.3228, 0.8416, 0.9155], ["O", 0.9263, 0.1009, 0.5167], ["O", 0.0006, 0.2355, 0.7741], ["O", 0.8729, 0.8785, 0.9904], ["Ge", 0.0487, 0.5858, 0.6113], ["O", 0.9008, 0.1498, 0.8473], ["O", 0.5352, 0.9854, 0.6563], ["O", 0.0523, 0.8865, 0.6469], ["O", 0.63, 0.118, 0.4212], ["Ge", 0.8419, 0.7404, 0.5627], ["Nb", 0.8927, 0.4005, 0.93], ["Nb", 0.6324, 0.089, 0.6913], ["O", 0.9056, 0.9273, 0.8951], ["Ge", 0.544, 0.9081, 0.5327], ["O", 0.9989, 0.3142, 0.967], ["Nb", 0.8194, 0.5675, 0.6914], ["Nb", 0.0967, 0.1201, 0.4931], ["O", 0.4859, 0.6522, 0.6204], ["O", 0.666, 0.1945, 0.6483], ["O", 0.1791, 0.7724, 0.7106], ["O", 0.1347, 0.274, 0.8437], ["O", 0.7703, 0.1829, 0.721], ["O", 0.1277, 0.1218, 0.9883], ["O", 0.159, 0.8872, 0.895]]}, "structure_after_r2scan": {"lattice_angstrom": [[10.88, 0.0, 0.0], [0.0, 10.88, 0.0], [0.0, 0.0, 33.3]], "sites_fractional": [["Si", 0.9733, 0.9728, 0.4052], ["Si", 0.2493, 0.2821, 0.4136], ["Si", 0.0227, 0.5367, 0.397], ["Si", 0.2257, 0.7303, 0.409], ["Si", 0.5204, 0.0199, 0.407], ["Si", 0.7312, 0.2144, 0.4073], ["Si", 0.4703, 0.4741, 0.4144], ["Si", 0.7704, 0.7719, 0.4044], ["Si", 0.1277, 0.38, 0.3651], ["Si", 0.3654, 0.1332, 0.3731], ["Si", 0.1256, 0.8742, 0.3675], ["Si", 0.3764, 0.6232, 0.3714], ["Si", 0.6219, 0.3734, 0.3731], ["Si", 0.8738, 0.1197, 0.3654], ["Si", 0.6233, 0.8779, 0.3663], ["Si", 0.8722, 0.6363, 0.3617], ["Si", 0.0002, 0.2504, 0.3267], ["Si", 0.252, 0.0039, 0.3285], ["Si", 0.0042, 0.7556, 0.324], ["Si", 0.2551, 0.5039, 0.3261], ["Si", 0.497, 0.2498, 0.3291], ["Si", 0.7487, 0.9981, 0.3247], ["Si", 0.4983, 0.7476, 0.3278], ["Si", 0.7451, 0.4963, 0.3278], ["Si", 0.125, 0.125, 0.2859], ["Si", 0.375, 0.375, 0.2859], ["Si", 0.125, 0.625, 0.2859], ["Si", 0.375, 0.875, 0.2859], ["Si", 0.625, 0.125, 0.2859], ["Si", 0.875, 0.375, 0.2859], ["Si", 0.625, 0.625, 0.2859], ["Si", 0.875, 0.875, 0.2859], ["Si", 0.0, 0.0, 0.245], ["Si", 0.25, 0.25, 0.245], ["Si", 0.0, 0.5, 0.245], ["Si", 0.25, 0.75, 0.245], ["Si", 0.5, 0.0, 0.245], ["Si", 0.75, 0.25, 0.245], ["Si", 0.5, 0.5, 0.245], ["Si", 0.75, 0.75, 0.245], ["Si", 0.125, 0.375, 0.2042], ["Si", 0.375, 0.125, 0.2042], ["Si", 0.125, 0.875, 0.2042], ["Si", 0.375, 0.625, 0.2042], ["Si", 0.625, 0.375, 0.2042], ["Si", 0.875, 0.125, 0.2042], ["Si", 0.625, 0.875, 0.2042], ["Si", 0.875, 0.625, 0.2042], ["Si", 0.0, 0.25, 0.1634], ["Si", 0.25, 0.0, 0.1634], ["Si", 0.0, 0.75, 0.1634], ["Si", 0.25, 0.5, 0.1634], ["Si", 0.5, 0.25, 0.1634], ["Si", 0.75, 0.0, 0.1634], ["Si", 0.5, 0.75, 0.1634], ["Si", 0.75, 0.5, 0.1634], ["Si", 0.125, 0.125, 0.1225], ["Si", 0.375, 0.375, 0.1225], ["Si", 0.125, 0.625, 0.1225], ["Si", 0.375, 0.875, 0.1225], ["Si", 0.625, 0.125, 0.1225], ["Si", 0.875, 0.375, 0.1225], ["Si", 0.625, 0.625, 0.1225], ["Si", 0.875, 0.875, 0.1225], ["Si", 0.9989, 0.9996, 0.0815], ["Si", 0.2586, 0.2402, 0.0847], ["Si", 0.9994, 0.4998, 0.0817], ["Si", 0.2508, 0.7487, 0.0811], ["Si", 0.5037, 0.9964, 0.0797], ["Si", 0.7511, 0.2493, 0.0806], ["Si", 0.4987, 0.4997, 0.0829], ["Si", 0.7498, 0.7538, 0.0798], ["Si", 0.1322, 0.3651, 0.0483], ["Si", 0.3748, 0.1185, 0.0399], ["Si", 0.1203, 0.8688, 0.0408], ["Si", 0.3798, 0.6259, 0.0409], ["Si", 0.616, 0.3698, 0.0417], ["Si", 0.8807, 0.1295, 0.039], ["Si", 0.6257, 0.8776, 0.0349], ["Si", 0.8781, 0.6267, 0.0394], ["Si", 0.0426, 0.2291, 0.0033], ["Si", 0.2277, 0.0093, 0.0019], ["Si", 0.9801, 0.7704, 0.9961], ["Si", 0.2705, 0.4696, 0.0092], ["Si", 0.4717, 0.2667, 0.9992], ["Si", 0.7806, 0.9877, 0.9972], ["Si", 0.5184, 0.7245, 0.9961], ["Si", 0.7195, 0.5224, 0.007], ["O", 0.2508, 0.6737, 0.9157], ["O", 0.1201, 0.627, 0.42], ["O", 0.4385, 0.9852, 0.9063], ["O", 0.9721, 0.5514, 0.6505], ["O", 0.6991, 0.9527, 0.5137], ["Nb", 0.6451, 0.62, 0.4885], ["O", 0.7162, 0.5151, 0.6591], ["O", 0.8215, 0.6, 0.8207], ["O", 0.8113, 0.2442, 0.4488], ["O", 0.2832, 0.0757, 0.4597], ["Nb", 0.9312, 0.9463, 0.6276], ["Nb", 0.332, 0.928, 0.4812], ["O", 0.7776, 0.6641, 0.5998], ["O", 0.805, 0.9473, 0.6611], ["Nb", 0.7937, 0.2471, 0.6087], ["O", 0.5369, 0.141, 0.7986], ["O", 0.8021, 0.6992, 0.5146], ["Ge", 0.5668, 0.2857, 0.8207], ["Nb", 0.5143, 0.1376, 0.9033], ["O", 0.153, 0.2535, 0.4507], ["O", 0.43, 0.9585, 0.5286], ["O", 0.625, 0.6205, 0.9861], ["O", 0.8288, 0.2426, 0.9152], ["O", 0.9693, 0.4179, 0.8278], ["O", 0.3984, 0.9538, 0.759], ["O", 0.1494, 0.2152, 0.5357], ["O", 0.914, 0.4246, 0.7277], ["Ge", 0.0025, 0.2611, 0.8271], ["O", 0.6032, 0.2622, 0.8704], ["Nb", 0.6458, 0.548, 0.6003], ["O", 0.1495, 0.9759, 0.7583], ["O", 0.8464, 0.7165, 0.7036], ["O", 0.7523, 0.1174, 0.5723], ["O", 0.5655, 0.7449, 0.6885], ["O", 0.7081, 0.5647, 0.7378], ["Nb", 0.8814, 0.3828, 0.4739], ["O", 0.3617, 0.3764, 0.4277], ["O", 0.3394, 0.84, 0.6414], ["O", 0.4201, 0.3514, 0.8177], ["O", 0.2131, 0.7726, 0.8076], ["O", 0.2011, 0.6379, 0.6322], ["O", 0.9551, 0.1031, 0.6192], ["Nb", 0.5074, 0.8122, 0.6378], ["O", 0.3695, 0.3731, 0.9888], ["O", 0.6924, 0.9336, 0.7298], ["Ge", 0.1867, 0.5325, 0.9246], ["Ge", 0.065, 0.3356, 0.5546], ["O", 0.0056, 0.4089, 0.5116], ["O", 0.8214, 0.499, 0.8927], ["O", 0.7473, 0.4644, 0.4899], ["O", 0.1745, 0.5254, 0.9763], ["O", 0.0187, 0.7346, 0.9495], ["Nb", 0.6786, 0.5636, 0.7949], ["O", 0.4732, 0.9436, 0.446], ["O", 0.5276, 0.5837, 0.8237], ["O", 0.9234, 0.3116, 0.5776], ["O", 0.1378, 0.4394, 0.5871], ["Nb", 0.9302, 0.2597, 0.71], ["O", 0.2908, 0.4186, 0.9089], ["O", 0.5262, 0.5339, 0.4564], ["O", 0.2717, 0.7873, 0.4521], ["O", 0.3753, 0.21, 0.8815], ["Ge", 0.824, 0.0211, 0.5376], ["O", 0.2705, 0.5254, 0.8373], ["O", 0.1794, 0.9605, 0.5119], ["O", 0.0337, 0.0329, 0.4449], ["Nb", 0.3681, 0.6654, 0.8242], ["O", 0.3963, 0.7125, 0.7693], ["Ge", 0.2012, 0.7745, 0.6592], ["Nb", 0.2666, 0.8343, 0.7602], ["O", 0.0147, 0.6663, 0.5719], ["O", 0.2948, 0.1932, 0.7586], ["O", 0.4559, 0.7649, 0.9537], ["O", 0.0842, 0.1742, 0.7041], ["O", 0.6688, 0.0425, 0.8793], ["O", 0.4008, 0.7793, 0.8635], ["O", 0.0436, 0.4821, 0.9043], ["Nb", 0.6889, 0.762, 0.7278], ["O", 0.5429, 0.7519, 0.506], ["O", 0.6529, 0.7439, 0.7809], ["O", 0.524, 0.1433, 0.717], ["O", 0.6799, 0.3705, 0.5979], ["O", 0.2784, 0.9293, 0.9647], ["O", 0.5196, 0.2052, 0.9562], ["Nb", 0.2942, 0.3535, 0.8566], ["O", 0.6692, 0.3848, 0.7971], ["O", 0.8714, 0.8718, 0.4209], ["O", 0.6153, 0.5589, 0.5466], ["O", 0.9381, 0.4732, 0.4325], ["Ge", 0.4343, 0.109, 0.7598], ["O", 0.5822, 0.8503, 0.5866], ["Nb", 0.8224, 0.0689, 0.8968], ["O", 0.0044, 0.6941, 0.8645], ["Ge", 0.9328, 0.5494, 0.8584], ["O", 0.888, 0.3037, 0.6587], ["O", 0.7631, 0.0444, 0.9522], ["O", 0.7853, 0.4416, 0.9713], ["Ge", 0.0312, 0.8073, 0.9014], ["O", 0.7114, 0.6953, 0.4419], ["O", 0.8811, 0.8881, 0.5705], ["Ge", 0.1469, 0.1323, 0.7512], ["Nb", 0.3327, 0.8369, 0.9174], ["O", 0.9431, 0.0934, 0.5148], ["O", 0.0243, 0.2176, 0.7754], ["O", 0.8766, 0.8755, 0.9897], ["Ge", 0.0735, 0.5691, 0.61], ["O", 0.9144, 0.1491, 0.8503], ["O", 0.5569, 0.9629, 0.6591], ["O", 0.0757, 0.8648, 0.6459], ["O", 0.6253, 0.1185, 0.4222], ["Ge", 0.8677, 0.7201, 0.56], ["Nb", 0.8899, 0.3893, 0.9317], ["Nb", 0.6596, 0.0667, 0.6926], ["O", 0.9166, 0.9221, 0.8961], ["Ge", 0.5687, 0.8831, 0.5353], ["O", 0.0153, 0.3138, 0.964], ["Nb", 0.8455, 0.5458, 0.6907], ["Nb", 0.1209, 0.1077, 0.488], ["O", 0.5133, 0.6334, 0.6211], ["O", 0.6942, 0.17, 0.6494], ["O", 0.2089, 0.76, 0.7108], ["O", 0.1569, 0.26, 0.843], ["O", 0.8012, 0.1585, 0.7208], ["O", 0.1316, 0.1176, 0.987], ["O", 0.171, 0.8835, 0.8954]]}, "definitions": "The barrier for holes is the channel's valence edge less the insulator's, and that for electrons is the insulator's conduction edge less the channel's. By our own rule, the glass's valence edge passes over one filled level for every 20 anions, which in oxides usually puts it 0.2 to 0.7 eV under the highest, and with nitrogen can put it further. Its conduction edge passes over up to as many empty levels that are spread over fewer than ten atoms.", "run_times": ["r²SCAN and HSE06 on the channel's crystal in our DFT code (8 atoms): 26 s on 16 vCPUs (Intel Xeon).", "melt, quench and vibrations of the glass with PET-MAD, 6 runs (99 atoms): 2,229 to 2,612 s each on 4 vCPUs (AMD EPYC).", "r²SCAN relaxation of the glass in our DFT code, 6 runs (99 atoms): 161 to 704 s each on 16 vCPUs (AMD EPYC, Intel Xeon).", "levels of the glass in our DFT code, once with HSE06 and twice with dielectric-dependent PBE0, 6 runs (99 atoms): 422 to 892 s each on 16 vCPUs (AMD EPYC, Intel Xeon).", "melt and quench of the insulator on the channel with PET-MAD, 10 runs (213 atoms): 1,018 to 1,329 s each on 16 vCPUs (AMD EPYC).", "r²SCAN relaxation of the stack in our DFT code, 10 runs (213 atoms): 157 to 333 s each on 16 vCPUs (AMD EPYC, Intel Xeon)."]}